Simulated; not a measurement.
{"material": "amorphous SiO₂/largely crystalline HfO₂ with an oxide layer of 75% Ca and 25% Ra", "family": "dipole layers between amorphous silica and largely crystalline hafnia", "design": {"dopant": "Ca", "codopant": "Ra", "share": 25}, "added_cations_1e14_per_cm2": {"Ca": 5.44, "Ra": 1.81}, "method": "Learned potentials made this structure. NEP89 quenched the two films, and PET-MAD relaxed them, and then, with every mass set to 25 u, melted the middle of the stack at 5000 K, held it at 3200 K for 4.5 ps, cooled it to 1400 K in 9 ps and then to 100 K, and relaxed it. r²SCAN at 500 eV (PAW, Γ point, dipole correction) then relaxed it for up to 12 steps, towards 0.12 eV/Å. Atoms tagged 0 stayed where the potentials put them, and those tagged 2 moved as one body. The undoped stacks' and crystalline oxides' values were calculated beforehand in the DFT code, with the same PAW files. A threshold shift is the vacuum step of a blank, which is the same stack with a layer of HfO₂, less this stack's.", "check_against_measurements": "This method missed its check: for six elements, differences between mean shifts were 0.32 V off, where 0.25 was allowed and predicting no change gives 0.44. That supports a large change's direction, and not its size. The other quantities are unchecked. No measured shift was compared for Ca. No measured shift was compared for Ra.", "limits": "There is no silicon channel, gate metal or fixed charge, and the layer was put at the interface by hand. The potentials have no explicit long-range electrostatics. PET-MAD's energies favour large dipoles more than r²SCAN's do, so it probably exaggerates differences between layers. The slab's free faces can set its gap. The melt's height is fixed by an assumed volume for each oxide, which the added thickness mostly repeats.", "note": "This is one small glass. Its step scatters from glass to glass by 0.6 to 1.2 V, depending on the layer, so only the mean of many is a prediction. A state's shares are as the DFT code divides it among the atoms, and another division would give other shares.", "zero_of_the_shifts": "The blank only adds HfO₂ to HfO₂, which should shift nothing, yet its vacuum step lies 0.26 ± 0.05 V from that of the stack with no layer, for an unknown cause. So the zero of these shifts is unsure by about that much, and those from the blank were mostly more negative than the measured ones.", "threshold_shift_of_all_cells_V": {"mean": -1.107, "standard_error": 0.083, "cells": 127, "mean_from_the_stack_with_no_layer": -0.846}, "r2SCAN": {"vacuum_step_hafnia_less_silica_eV": -1.249, "slab_gap_eV": 3.757, "highest_filled_state_shares": {"O": 0.94, "Si": 0.0, "Hf": 0.05, "Ca": 0.01, "Ra": 0.0}, "lowest_empty_state_shares": {"O": 0.39, "Si": 0.0, "Hf": 0.6, "Ca": 0.0, "Ra": 0.0}, "threshold_shift_V": 0.233, "largest_force_left_eV_per_angstrom": 1.794, "dopants": {"Ca": {"effective_coordination_number": 5.07, "oxygen_bond_angstrom": 2.378, "share_of_its_oxygens_on_Si": 0.73, "share_of_its_oxygens_on_Hf": 0.45}, "Ra": {"effective_coordination_number": 6.37, "oxygen_bond_angstrom": 2.862, "share_of_its_oxygens_on_Si": 0.36, "share_of_its_oxygens_on_Hf": 0.86}}, "Si_O_Si_bridges": 40, "oxygens_on_one_Si": 16, "O_O_bonds": 0}, "structure_from_the_learned_potentials": {"cell_angstrom": [10.5, 10.5, 29.0], "elements": "O Si O O O Si Si Si Si O O Si O O O O Si O O O O O O Si O Si O O O O O Si O O O O Si O O Si O O Si O Si Si O O O Si Si Si Si O Si Si O Si O O O Si Si O O O O O O O O O O Hf O O O Hf Hf Hf O O O Hf O O O O Hf Hf Hf Hf O Hf Hf O O O O O Hf Hf O O O Hf Hf Hf O O O O O O O Hf O O O O O O O Hf O O Hf Hf Hf O O Hf O O O O Hf O O O O O O Hf Ca O O O Ca Ca O Ca Ca O Ra Ra O O Ca O", "tags": "1001110111111100000110001101011101111010101110000101000111010000011100012222111221212111111121221122212122212222111211122112121221112211221122121111111111111111", "positions_angstrom": [[9.752, 10.004, 11.906], [4.524, 10.298, 5.831], [1.972, 4.996, 6.377], [3.622, 0.035, 9.974], [0.418, 4.031, 14.45], [4.114, 2.359, 13.393], [3.104, 3.962, 6.947], [9.48, 6.572, 12.003], [5.473, 7.242, 10.244], [0.866, 8.588, 10.318], [2.8, 3.291, 13.596], [10.061, 0.586, 15.582], [3.484, 1.448, 12.174], [5.524, 3.005, 12.853], [4.598, 0.019, 7.469], [3.506, 0.895, 5.168], [0.924, 6.164, 6.842], [7.426, 4.479, 6.224], [9.435, 8.549, 8.541], [8.125, 7.35, 12.419], [5.562, 1.693, 10.573], [1.912, 10.171, 6.772], [0.801, 6.593, 8.411], [9.848, 1.529, 6.175], [9.383, 9.567, 15.823], [6.699, 7.088, 13.136], [3.828, 8.836, 5.607], [0.01, 1.973, 11.186], [4.62, 3.964, 6.28], [4.306, 1.457, 14.709], [6.627, 5.675, 13.917], [10.474, 7.614, 9.379], [3.237, 8.404, 8.125], [4.458, 4.056, 10.763], [5.631, 7.272, 11.893], [4.1, 6.463, 9.972], [4.536, 0.582, 11.223], [7.57, 10.186, 7.424], [5.258, 10.092, 12.235], [2.565, 8.672, 6.651], [8.053, 1.568, 11.979], [9.697, 3.078, 6.582], [5.713, 3.178, 11.202], [0.143, 7.552, 12.606], [0.556, 8.976, 11.899], [2.15, 1.126, 6.051], [9.974, 0.565, 7.488], [9.91, 5.659, 6.458], [6.497, 2.114, 6.811], [3.378, 4.998, 9.986], [7.138, 0.727, 6.241], [9.269, 0.94, 11.154], [8.919, 4.444, 6.93], [8.658, 4.427, 8.548], [4.135, 9.626, 8.754], [7.212, 4.845, 9.386], [5.35, 8.698, 9.496], [1.982, 4.311, 14.561], [6.092, 4.233, 8.426], [9.565, 1.195, 14.187], [2.488, 2.455, 6.946], [8.942, 10.105, 8.306], [6.124, 3.7, 6.883], [1.508, 7.546, 6.168], [8.492, 1.073, 5.396], [6.801, 6.394, 9.667], [8.753, 0.375, 9.707], [9.65, 6.599, 10.353], [3.309, 4.565, 8.412], [6.03, 0.002, 5.295], [0.724, 1.404, 5.318], [1.959, 4.915, 10.652], [3.579, 2.804, 22.014], [5.329, 3.921, 22.296], [0.082, 5.331, 21.814], [5.322, 5.292, 23.765], [5.396, 3.528, 16.337], [7.392, 0.116, 19.539], [7.224, 5.72, 19.782], [7.082, 1.338, 23.405], [7.08, 0.081, 21.823], [10.146, 4.199, 17.83], [1.828, 0.042, 23.777], [7.54, 8.868, 16.103], [7.077, 8.055, 22.006], [4.375, 10.166, 17.072], [1.371, 6.841, 16.84], [3.092, 8.501, 19.276], [3.572, 6.644, 19.91], [3.76, 10.365, 18.938], [5.39, 1.3, 16.419], [3.031, 5.878, 16.533], [3.568, 5.332, 21.814], [8.485, 3.017, 17.647], [8.833, 3.92, 22.298], [8.826, 5.294, 23.766], [1.563, 6.349, 19.845], [8.761, 4.119, 20.229], [8.835, 0.042, 23.775], [5.33, 0.043, 23.778], [5.327, 9.173, 22.306], [5.043, 3.615, 18.399], [3.576, 0.08, 21.822], [5.431, 10.125, 19.958], [0.082, 2.805, 22.016], [3.573, 6.583, 23.399], [1.83, 3.922, 22.302], [0.307, 1.582, 20.193], [0.081, 0.082, 21.818], [0.076, 8.056, 22.009], [5.333, 2.485, 23.825], [1.822, 7.735, 23.829], [9.028, 6.544, 19.332], [6.934, 4.703, 18.054], [5.575, 6.843, 19.888], [3.581, 1.335, 23.405], [1.186, 0.551, 15.644], [8.796, 9.439, 20.267], [5.571, 4.034, 20.231], [1.832, 2.484, 23.832], [5.327, 7.732, 23.827], [3.711, 5.206, 18.424], [7.411, 9.437, 17.957], [7.074, 6.585, 23.394], [2.404, 3.974, 16.152], [7.072, 5.331, 21.81], [6.543, 5.334, 15.921], [8.828, 9.173, 22.302], [0.082, 1.334, 23.406], [8.179, 3.921, 15.841], [1.747, 9.667, 12.683], [10.494, 5.135, 19.61], [7.084, 2.806, 22.011], [8.823, 7.735, 23.826], [9.042, 1.546, 19.389], [1.629, 0.541, 19.148], [1.825, 9.173, 22.302], [3.575, 8.056, 22.015], [6.701, 1.864, 18.08], [6.558, 8.329, 14.206], [1.826, 5.293, 23.776], [8.831, 2.485, 23.832], [3.934, 1.947, 18.173], [0.075, 6.587, 23.399], [1.176, 1.349, 13.102], [2.575, 5.818, 14.503], [7.103, 3.97, 10.769], [9.488, 5.033, 12.346], [1.625, 2.184, 17.218], [9.998, 5.574, 15.959], [4.902, 6.516, 16.182], [0.007, 4.142, 10.465], [8.768, 3.264, 13.578], [1.231, 3.357, 19.989], [3.688, 8.879, 14.257], [0.143, 8.624, 18.38], [6.731, 0.2, 15.462], [7.934, 6.854, 16.26], [7.316, 10.382, 13.179], [9.646, 1.57, 16.843]]}, "structure_after_r2SCAN": {"cell_angstrom": [10.5, 10.5, 29.0], "elements": "O Si O O O Si Si Si Si O O Si O O O O Si O O O O O O Si O Si O O O O O Si O O O O Si O O Si O O Si O Si Si O O O Si Si Si Si O Si Si O Si O O O Si Si O O O O O O O O O O Hf O O O Hf Hf Hf O O O Hf O O O O Hf Hf Hf Hf O Hf Hf O O O O O Hf Hf O O O Hf Hf Hf O O O O O O O Hf O O O O O O O Hf O O Hf Hf Hf O O Hf O O O O Hf O O O O O O Hf Ca O O O Ca Ca O Ca Ca O Ra Ra O O Ca O", "tags": "1001110111111100000110001101011101111010101110000101000111010000011100012222111221212111111121221122212122212222111211122112121221112211221122121111111111111111", "positions_angstrom": [[9.779, 10.08, 11.804], [4.524, 10.298, 5.831], [1.972, 4.996, 6.377], [3.583, 0.05, 9.945], [0.597, 3.33, 14.395], [4.172, 2.484, 13.312], [3.104, 3.962, 6.947], [9.547, 6.66, 12.073], [5.498, 7.277, 10.157], [0.89, 8.6, 10.271], [3.135, 3.729, 13.445], [9.907, 0.536, 15.387], [3.455, 1.622, 12.097], [5.657, 2.957, 12.786], [4.598, 0.019, 7.469], [3.506, 0.895, 5.168], [0.924, 6.164, 6.842], [7.426, 4.479, 6.224], [9.435, 8.549, 8.541], [8.147, 7.399, 12.376], [5.492, 1.774, 10.427], [1.912, 10.171, 6.772], [0.801, 6.593, 8.411], [9.848, 1.529, 6.175], [9.296, 9.514, 15.679], [6.682, 7.132, 13.02], [3.828, 8.836, 5.607], [-0.106, 2.101, 11.193], [4.62, 3.964, 6.28], [4.201, 1.564, 14.63], [6.578, 5.673, 13.697], [10.476, 7.612, 9.383], [3.237, 8.404, 8.125], [4.571, 4.174, 10.775], [5.646, 7.36, 11.783], [4.125, 6.508, 9.874], [4.481, 0.698, 11.154], [7.57, 10.186, 7.424], [5.226, 10.239, 12.173], [2.565, 8.672, 6.651], [7.932, 1.573, 11.848], [9.697, 3.078, 6.582], [5.786, 3.2, 11.143], [0.166, 7.708, 12.609], [0.595, 9.082, 11.824], [2.15, 1.126, 6.051], [9.974, 0.565, 7.488], [9.91, 5.659, 6.458], [6.497, 2.114, 6.811], [3.439, 5.032, 9.973], [7.138, 0.727, 6.241], [9.217, 0.995, 11.099], [8.919, 4.444, 6.93], [8.658, 4.427, 8.548], [4.135, 9.626, 8.754], [7.226, 4.866, 9.358], [5.385, 8.739, 9.433], [1.967, 4.227, 14.487], [6.092, 4.233, 8.426], [9.316, 1.079, 14.007], [2.488, 2.455, 6.946], [8.942, 10.105, 8.306], [6.124, 3.7, 6.883], [1.508, 7.546, 6.168], [8.492, 1.073, 5.396], [6.831, 6.421, 9.604], [8.731, 0.416, 9.663], [9.71, 6.582, 10.411], [3.309, 4.565, 8.412], [6.03, 0.002, 5.295], [0.724, 1.404, 5.318], [2.042, 4.957, 10.684], [3.673, 3.179, 21.754], [5.423, 4.296, 22.036], [0.176, 5.706, 21.554], [5.416, 5.667, 23.505], [5.435, 3.538, 16.206], [7.392, 0.292, 19.301], [7.307, 5.94, 19.486], [7.176, 1.713, 23.145], [7.173, 0.456, 21.563], [10.194, 4.116, 17.555], [1.922, 0.417, 23.517], [7.462, 8.862, 16.013], [7.17, 8.43, 21.746], [4.203, 10.37, 17.051], [1.026, 6.47, 17.205], [2.948, 8.877, 19.264], [3.603, 6.985, 19.753], [3.728, 10.705, 18.944], [5.344, 1.394, 16.356], [2.811, 5.901, 16.469], [3.661, 5.707, 21.554], [8.456, 3.101, 17.443], [8.926, 4.295, 22.038], [8.919, 5.67, 23.506], [1.667, 6.619, 19.761], [8.907, 4.434, 19.965], [8.928, 0.417, 23.515], [5.423, 0.418, 23.518], [5.42, 9.548, 22.046], [4.986, 3.908, 18.231], [3.67, 0.455, 21.562], [5.467, 10.222, 19.852], [0.175, 3.18, 21.756], [3.666, 6.958, 23.139], [1.923, 4.297, 22.042], [0.33, 1.993, 19.948], [0.174, 0.457, 21.558], [0.169, 8.431, 21.749], [5.427, 2.86, 23.565], [1.915, 8.11, 23.569], [9.068, 6.774, 18.98], [6.959, 4.788, 17.818], [5.627, 7.048, 19.524], [3.674, 1.71, 23.145], [1.035, 0.535, 15.375], [8.898, 9.741, 20.021], [5.669, 4.303, 19.995], [1.926, 2.86, 23.572], [5.421, 8.107, 23.567], [3.642, 5.428, 18.291], [7.345, 9.453, 17.842], [7.168, 6.96, 23.134], [2.617, 3.953, 16.03], [7.166, 5.706, 21.55], [6.476, 5.352, 15.689], [8.921, 9.548, 22.042], [0.175, 1.709, 23.146], [8.167, 3.986, 15.582], [1.8, 9.811, 12.528], [10.639, 5.441, 19.174], [7.177, 3.181, 21.752], [8.916, 8.11, 23.566], [9.066, 1.816, 19.171], [1.618, 0.915, 18.918], [1.919, 9.548, 22.042], [3.668, 8.431, 21.755], [6.788, 1.831, 17.872], [6.494, 8.336, 14.104], [1.92, 5.668, 23.516], [8.924, 2.86, 23.572], [4.076, 2.158, 18.211], [0.169, 6.962, 23.139], [1.116, 1.416, 13.079], [1.774, 5.883, 14.601], [7.186, 3.999, 10.747], [9.663, 5.166, 12.597], [1.343, 2.268, 16.838], [9.966, 5.575, 15.647], [4.683, 6.406, 15.89], [0.078, 4.246, 10.524], [8.692, 3.202, 13.412], [1.335, 3.74, 19.778], [3.75, 9.187, 14.191], [0.194, 8.87, 18.284], [6.561, 0.154, 15.375], [7.821, 6.848, 16.049], [7.302, 10.411, 13.138], [9.523, 1.561, 16.606]]}, "run_times": ["melt and quench of 2 cells with the learned potential PET-MAD, 64 runs (160 atoms): 3,443 to 6,582 s each on 4 vCPUs (AMD EPYC, Intel Xeon).", "r²SCAN relaxation, 127 runs (160 atoms): 231 to 2,718 s each on 16 vCPUs (AMD EPYC, Intel Xeon).", "HSE06 single point, 4 runs (160 atoms): 812 to 946 s each on 16 vCPUs (Intel Xeon)."]}